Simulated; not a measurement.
{"formula": "MgSiAs2", "space_group": "I-42d", "property": "vacancy", "of": {"defect": "As vacancy", "charge": 0}, "method": {"name": "r²SCAN supercell, relaxed in a fixed cell", "program": "dft", "known_error": "In 25 pure metals the vacancy's energy was 0.3 eV from the measured one on average and up to 1.1 eV off, and five vacancies other than O's in compounds with a gap were 0.2 to 1.1 eV too low; no alloy or metallic compound was checked, and of magnetic compounds only two oxides, whose O vacancies were 0.3 and 0.9 eV too high."}, "notes": ["It is in a supercell of 64 atoms that repeats every 11.8 Å.", "In the compound the chemical potential of As is at most its element's, and wherever it is lower, the vacancy costs less by as much.", "Only the neutral defect was calculated, though in a crystal with a gap a charged one may cost less.", "The remaining notes are on the crystal's structure and ground state.", "The gap in r²SCAN is typically 20 to 30% too narrow, by our tests."], "structure": {"cell": {"a": 5.917, "c": 10.686}, "sites": [["Mg", "4a", 0, 0, 0], ["Si", "4b", 0, 0, 0.5], ["As", "8d", 0.2865, 0.25, 0.125]], "relaxed_in": "r²SCAN", "starting_structure": "a calculated one from the Materials Project"}, "values": {"formation_energy_with_its_atom_put_in_its_element_eV": 3.12, "the_same_with_no_atom_moved_eV": 3.42, "element_as": "black As (space group Cmce, not its usual form)", "change_of_net_moment_muB": 1.0}, "ground_state": {"method": "r²SCAN", "program": "dft", "energy_above_hull_meV_per_atom": 0, "magnetic_order": "none"}, "notes_on_the_results": {"notes": ["Relaxing moves the nearest atoms: 2 Si by 0.15 Å inwards on average; 2 Mg by 0.29 Å inwards on average. The distances that shorten by 0.4 Å or more, to under 3.6 Å, are 1 Mg–Mg from 3.99 to 3.59 Å and 2 Mg–Si from 3.99 to 3.48 Å.", "The crystal's gap in r²SCAN is 1.52 eV, and the vacancy leaves 1.0 electrons in it, about 0.4 eV above the valence band, and 1.0 empty states in it, about 0.9 eV above the valence band.", "A learned potential (PET-OMat) gave DFT its first guess, and found no other low minimum by pushing the atoms around this vacancy. From the undistorted crystal, DFT reached the same energy."]}, "run_times": {"this_property": ["The learned potential PET-OMat, relaxations of a supercell with a vacancy (63 atoms, 1 defect position): 43 s on 16 vCPUs (Intel Xeon).", "r²SCAN relaxation in a fixed cell, 5 runs (9 k-points): from 2.2 min (64 atoms, 4 steps) to 7.3 min (63 atoms, 5 steps) on 16 vCPUs, summing to 24 min.", "r²SCAN single point, 6 runs (63 atoms, spin-polarised): from 88 s to 3.6 min (both of those: 9 k-points) on 16 vCPUs, summing to 13 min.", "r²SCAN single point, 2 runs (8 atoms): 3 s (72 k-points) and 4 s (128 k-points) on 4 vCPUs (AMD EPYC).", "Together these used 10 vCPU-hours.", "Its runs, timed or not, include those on the perfect crystal, but not any shared ones behind its element's energy."]}}